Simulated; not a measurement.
{"layers_of": "CH3O", "formula": "CH3O", "series": "Only the coverage changes.", "face": "C54-TiSi₂(111)", "about": "Part of a network of reactions for the thermal atomic layer deposition of TiSi2 on itself. The slab was cut from the crystal at rev-vdW-DF2's lattice (a = 4.805, b = 8.267, c = 8.541 Å), and is 6.9 Å thick, with its lowest 42% of atoms held and Si outermost. In rev-vdW-DF2 it had the lowest surface energy of 26 endings of 9 low-index faces that aren't polar, each in its smallest cell, at chemical potentials midway between those of the film's equilibria with its two neighbouring solids. In rev-vdW-DF2's tests of this slab with Cl, CO and an adatom, a finer k-mesh than the energies' moved an energy of adsorption by up to 0.01 eV (1.1%), a wider cell (where the site was the same) by 0.006 eV (0.5%), and more held layers by 0.04 eV (3.5%), where the percentages are of those energies' mean size. The film is taken to be this form of the crystal, though it may grow in another, or be amorphous.", "method": "Plane-wave PAW DFT in our DFT code. rev-vdW-DF2 made the structures and vibrations, from starts that learned potentials proposed, and r²SCAN+rVV10, optB88-vdW and RPBE are single points on those structures. optB88-vdW is close kin to rev-vdW-DF2, so their agreement shows little. RPBE has no dispersion, so it binds large fragments too weakly, to the slab and to each other. A star marks what is adsorbed. Energies are electronic, with no zero-point energy unless they say so. PET-MAD ran with D3 dispersion. The slab is Ti24Si48, with its lowest 30 atoms held, in a cell of 1.36 nm² by 25 Å, with a dipole correction. Its k-mesh is 2×2 shifted for structures and 3×3 for energies, which are extrapolated from a Gaussian smearing of 0.2 eV. Each energy had a search for lower electronic states. rev-vdW-DF2's also tested for a magnet, and the other methods have spin only where it found one. Each layer is the lowest that was found with every copy whole and touching the slab, and with no atom of the slab over about 1.8 Å from its site. It has to repeat with the cell, so an order that doesn't fit is missed. Copies may not come within bonding distance, of about 1.25 single bonds, except by metal, Si or B atoms, or as bare P. Nothing here tests a layer against breaking up, or against a compound of the film.", "known_errors": ["Against 9 binding energies of H, O and small molecules on Ru, Rh and Ir, derived from measurements, the mean absolute error was 0.33 eV (29% of the mean size) in rev-vdW-DF2, 0.49 (43%) in r²SCAN+rVV10, 0.33 (29%) in optB88-vdW and 0.29 (25%) in RPBE. In rev-vdW-DF2, all of them were too strong. RPBE's error is mostly that of NH₃ and two alkanes, which it binds too weakly or not at all. In rev-vdW-DF2, 7 differences between them of over 0.2 eV (0.61 on average) were 25% off, and 100% had the right sign. So rev-vdW-DF2 missed our pass mark (0.2 eV and 25%, with differences under 50% off and 85% right in sign). Trends between faces are barely tested. No measured case had a halogen, a precursor or a large ligand, or was on Mo or a compound.", "Against the 7 densest layers seen in vacuum on Ru and Rh, the mean absolute error was 0.10 of a layer (17% of the mean size) in rev-vdW-DF2, 0.14 (23%) in r²SCAN+rVV10, 0.10 (17%) in optB88-vdW and 0.08 (14%) in RPBE. Ours end where one more molecule binds by under 30 kT, partly at assumed temperatures, and Cl's and Br's were 56% and 31% too dense in rev-vdW-DF2, though slow sticking may limit the measured ones. Against 2 measured falls of binding with coverage on Ru, the mean absolute error was 0.18 eV (41% of the mean size) in rev-vdW-DF2, 0.15 (34%) in r²SCAN+rVV10, 0.18 (40%) in optB88-vdW and 0.07 (16%) in RPBE. So rev-vdW-DF2 met our pass mark (20% in the layers, and 0.2 eV and 50% in the falls). No measured case was of a large ligand, or on Mo or a compound.", "For 42 random fragments and faces, a search twice as long from another seed differed by 0.010 eV a copy on average over 216 counts (4% of their mean change with coverage), and 0.24 at worst, where no atom of the slab had moved by over 0.8 Å. Where one had, it was 0.037 eV a copy on average over 69 counts (11% of their mean change with coverage), and 0.23 at worst.", "In 54 random cases with no spin in the narrower cells, VASP's r²SCAN+rVV10 gave the changes in a copy's mean energy with coverage within 0.011 eV of this program's on average (2.4% of their mean size), and 0.05 eV at worst."], "search": "At each count the learned potential PET-MAD began 64 to 144 relaxations, of ordered and random arrangements and of changes to the lowest. Another learned potential also ranked the lowest, with short anneals. DFT relaxed up to 5 of each count, and a lower one may exist.", "reaction": "CH4(g) + H2O(g) → CH3O* + 1.5 H2(g)", "how_to_read": "A further copy's energy is the mean for those added since the row before. Structures have z from the clean slab's highest atom, and leave out H. Distances between copies leave out H. Only the last listed copy vibrates, with everything else still, and it needn't be a typical one.", "clean_face_in_rev-vdW-DF2": {"sides_Å": [[11.89, 0.0], [-3.26, 11.46]], "repeats_of_its_smallest_cell": 6, "work_function_eV": 4.68, "highest_atoms_Å": "Si 5.89 2.70 -2.36; Si -0.05 2.70 -2.36; Si 8.77 6.52 -2.36; Si 2.82 6.52 -2.36; Si 5.70 10.34 -2.36; Si -0.24 10.34 -2.36; Ti 1.99 1.18 -1.77; Ti 7.94 1.18 -1.77; Ti 4.87 5.00 -1.77; Ti -1.08 5.00 -1.77; Ti 1.80 8.82 -1.77; Ti 7.74 8.82 -1.77; Ti 4.92 0.45 -1.00; Ti 10.87 0.45 -1.00; Ti 7.80 4.27 -1.00; Ti 1.86 4.27 -1.00; Ti 4.73 8.09 -1.00; Ti -1.21 8.09 -1.00; Si 3.81 2.75 -0.64; Si 9.75 2.75 -0.64; Si 6.68 6.57 -0.64; Si 0.74 6.57 -0.64; Si 3.61 10.39 -0.64; Si -2.33 10.39 -0.64; Si 6.14 2.61 0.00; Si 0.20 2.61 0.00; Si 9.02 6.43 0.00; Si 3.07 6.43 0.00; Si 5.95 10.25 0.00; Si 0.01 10.25 0.00"}, "layers": [{"copies": 1, "per_nm²": 0.7, "each_further_copy_eV": {"rev-vdW-DF2": 0.12, "r²SCAN+rVV10": 0.17, "optB88-vdW": 0.04, "RPBE": 0.86, "range": "0.82 eV, 276% of their mean size (0.13 eV without RPBE)", "signs": "agree"}, "in_rev-vdW-DF2": {"copies_by_their_bonds": {"O to 1 Si and 1 Ti": 1}, "bonds_to_the_slab_Å": {"O–Si": "1.72", "O–Ti": "2.22"}, "mean_bader_charge_e": -0.83, "work_function_eV": 4.32, "largest_move_of_a_slab_atom_Å": 0.4, "the_last_copy's_wavenumbers_cm-1": "84 114 131 209 273 469 968 1125 1142 1411 1429 1431 2929 3008 3038", "structure_Å": "C 6.15 11.85 2.05; O 6.81 11.13 0.98"}}, {"copies": 4, "per_nm²": 2.9, "mean_of_all_copies_eV": {"rev-vdW-DF2": -0.05, "r²SCAN+rVV10": 0.01, "optB88-vdW": -0.17, "RPBE": 0.67}, "in_rev-vdW-DF2": {"copies_by_their_bonds": {"O to 1 Si and 1 Ti": 2, "O to 1 Si": 2}, "bonds_to_the_slab_Å": {"O–Si": "1.67 to 1.75", "O–Ti": "2.07"}, "to_the_nearest_other_copy_Å": "2.49", "mean_bader_charge_e": -0.82, "work_function_eV": 3.9, "largest_move_of_a_slab_atom_Å": 1.01, "the_last_copy_is_bonded": "O to 1 Si and 1 Ti", "the_last_copy's_wavenumbers_cm-1": "61 88 206 228 344 514 971 1126 1149 1403 1423 1437 2928 3011 3042", "structure_Å": "C 0.40 4.19 1.98; O 0.86 3.53 0.78; C 6.88 0.10 2.65; O 7.03 1.37 2.03; C 0.97 0.12 2.65; O 1.09 1.39 2.02; C 6.31 4.21 1.96; O 6.83 3.53 0.80"}}, {"copies": 6, "per_nm²": 4.4, "mean_of_all_copies_eV": {"rev-vdW-DF2": 0.03, "r²SCAN+rVV10": 0.09, "optB88-vdW": -0.1, "RPBE": 0.74}, "in_rev-vdW-DF2": {"copies_by_their_bonds": {"O to 1 Si": 3, "O to 1 Si and 1 Ti": 3}, "bonds_to_the_slab_Å": {"O–Si": "1.67 to 1.76", "O–Ti": "2.08 to 2.22"}, "to_the_nearest_other_copy_Å": "2.49 to 4.03", "mean_bader_charge_e": -0.83, "work_function_eV": 3.64, "largest_move_of_a_slab_atom_Å": 1.06, "the_last_copy_is_bonded": "O to 1 Si", "the_last_copy's_wavenumbers_cm-1": "59 77 95 135 230 508 1015 1128 1147 1416 1435 1441 2880 2941 2985", "structure_Å": "C 6.77 0.05 2.66; O 6.92 1.33 2.06; C 9.24 8.05 2.02; O 9.91 7.31 0.98; C 2.44 1.61 2.63; O 1.33 1.14 1.86; C 6.34 4.18 1.99; O 6.83 3.48 0.82; C 0.38 4.18 1.94; O 0.94 3.49 0.80; C 3.99 6.99 2.70; O 3.30 6.06 1.86"}}, {"copies": 8, "per_nm²": 5.9, "mean_of_all_copies_eV": {"rev-vdW-DF2": -0.01, "r²SCAN+rVV10": 0.03, "optB88-vdW": -0.15, "RPBE": 0.76}, "in_rev-vdW-DF2": {"copies_by_their_bonds": {"O to 1 Si and 1 Ti": 4, "O to 1 Si": 4}, "bonds_to_the_slab_Å": {"O–Si": "1.67 to 1.75", "O–Ti": "2.07 to 2.14"}, "to_the_nearest_other_copy_Å": "2.47 to 3.13", "mean_bader_charge_e": -0.82, "work_function_eV": 3.43, "largest_move_of_a_slab_atom_Å": 1.55, "the_last_copy_is_bonded": "O to 1 Si", "the_last_copy's_wavenumbers_cm-1": "67 92 112 129 231 504 1020 1129 1145 1415 1433 1438 2864 2933 2977", "structure_Å": "C 4.81 1.19 2.19; O 5.56 1.17 0.96; C 7.91 0.11 2.82; O 7.89 1.36 2.16; C -2.13 3.97 2.62; O -2.00 5.23 1.99; C 9.14 8.05 1.93; O 9.69 7.38 0.79; C 0.77 0.08 2.68; O 1.06 1.32 2.05; C 6.35 4.09 1.94; O 7.09 3.43 0.90; C 1.14 4.10 2.10; O 1.01 3.46 0.80; C 4.20 7.18 2.55; O 3.40 6.25 1.83"}}, {"copies": 10, "per_nm²": 7.3, "mean_of_all_copies_eV": {"rev-vdW-DF2": 0.04, "r²SCAN+rVV10": 0.06, "optB88-vdW": -0.1, "RPBE": 0.9}, "in_rev-vdW-DF2": {"copies_by_their_bonds": {"O to 1 Si and 1 Ti": 6, "O to 1 Si": 3, "O to 1 Si and 2 Ti": 1}, "bonds_to_the_slab_Å": {"O–Si": "1.69 to 1.76", "O–Ti": "2.13 to 2.46"}, "to_the_nearest_other_copy_Å": "2.54 to 3.06", "mean_bader_charge_e": -0.84, "work_function_eV": 2.85, "largest_move_of_a_slab_atom_Å": 1.65, "the_last_copy_is_bonded": "O to 1 Si and 1 Ti", "the_last_copy's_wavenumbers_cm-1": "121 203 229 248 339 524 991 1128 1150 1394 1428 1436 2914 2993 3026", "structure_Å": "C 1.37 3.94 2.23; O 1.50 3.27 0.97; C 4.79 1.53 2.09; O 5.52 1.34 0.87; C -1.80 5.37 3.14; O -1.94 4.89 1.81; C 7.50 -0.04 2.78; O 7.77 1.20 2.15; C 10.76 1.62 2.06; O 11.51 1.28 0.88; C 1.44 -0.13 2.83; O 1.85 1.05 2.16; C 4.50 7.38 2.19; O 3.90 7.32 0.89; C 8.93 8.02 1.81; O 9.79 7.35 0.88; C 0.98 7.85 1.63; O 0.78 7.77 0.20; C 6.84 4.06 2.09; O 7.30 3.39 0.91"}}, {"copies": 11, "per_nm²": 8.1, "mean_of_all_copies_eV": {"rev-vdW-DF2": 0.06, "r²SCAN+rVV10": 0.09, "optB88-vdW": -0.08, "RPBE": 0.87}, "in_rev-vdW-DF2": {"copies_by_their_bonds": {"O to 1 Si": 6, "O to 1 Si and 1 Ti": 5}, "bonds_to_the_slab_Å": {"O–Si": "1.67 to 1.75", "O–Ti": "2.09 to 2.17"}, "to_the_nearest_other_copy_Å": "2.57 to 3.15", "mean_bader_charge_e": -0.82, "work_function_eV": 3.14, "largest_move_of_a_slab_atom_Å": 1.69, "the_last_copy_is_bonded": "O to 1 Si", "the_last_copy's_wavenumbers_cm-1": "112 119 151 208 253 487 1038 1136 1156 1416 1435 1445 2878 2947 2957", "structure_Å": "C 1.33 8.79 2.45; O 0.20 9.39 1.82; C 5.11 0.80 2.29; O 5.53 1.21 0.97; C 8.07 2.00 3.23; O 7.91 1.25 2.04; C -1.82 5.53 3.15; O -2.18 4.98 1.89; C 9.04 8.15 1.84; O 9.73 7.39 0.83; C 1.65 0.21 3.00; O 2.11 1.15 2.04; C 6.15 4.11 1.77; O 7.04 3.44 0.86; C 10.86 1.56 2.04; O 11.64 1.15 0.91; C 1.05 3.95 2.13; O 1.41 3.33 0.88; C 5.52 9.83 2.88; O 6.44 10.00 1.82; C 4.23 6.67 2.73; O 3.31 6.05 1.84"}}, {"copies": 12, "per_nm²": 8.8, "mean_of_all_copies_eV": {"rev-vdW-DF2": 0.09, "r²SCAN+rVV10": 0.12, "optB88-vdW": -0.06, "RPBE": 0.92}, "in_rev-vdW-DF2": {"copies_by_their_bonds": {"O to 1 Si": 6, "O to 1 Si and 1 Ti": 6}, "bonds_to_the_slab_Å": {"O–Si": "1.68 to 1.75", "O–Ti": "2.10 to 2.21"}, "to_the_nearest_other_copy_Å": "2.62 to 2.94", "mean_bader_charge_e": -0.83, "work_function_eV": 2.86, "largest_move_of_a_slab_atom_Å": 1.62, "the_last_copy_is_bonded": "O to 1 Si", "the_last_copy's_wavenumbers_cm-1": "115 162 196 233 277 494 1047 1131 1148 1419 1443 1450 2889 2944 2956", "structure_Å": "C 5.57 9.60 2.95; O 6.39 9.66 1.81; C 6.60 4.05 1.93; O 7.26 3.37 0.86; C 4.09 5.47 3.15; O 3.70 4.95 1.89; C 0.65 4.06 1.93; O 1.31 3.37 0.86; C 5.34 0.72 2.29; O 5.68 1.21 0.98; C -3.05 8.03 1.76; O -2.14 7.35 0.86; C -0.36 9.59 2.95; O 0.46 9.68 1.81; C 8.37 1.78 3.15; O 8.14 1.09 1.93; C 2.42 1.79 3.15; O 2.19 1.10 1.93; C 11.29 0.70 2.29; O 11.61 1.21 0.98; C 2.89 8.03 1.75; O 3.80 7.36 0.86; C 10.01 5.46 3.15; O 9.64 4.94 1.89"}}, {"copies": 16, "per_nm²": 11.7, "mean_of_all_copies_eV": {"rev-vdW-DF2": 0.38, "r²SCAN+rVV10": 0.4, "optB88-vdW": 0.23, "RPBE": 1.32}, "in_rev-vdW-DF2": {"copies_by_their_bonds": {"O to 1 Si": 8, "O to 1 Si and 1 Ti": 6, "O to 2 Si and 1 Ti": 2}, "bonds_to_the_slab_Å": {"O–Si": "1.69 to 2.21", "O–Ti": "2.11 to 2.27"}, "to_the_nearest_other_copy_Å": "2.60 to 2.82", "mean_bader_charge_e": -0.83, "work_function_eV": 2.7, "largest_move_of_a_slab_atom_Å": 1.35, "the_last_copy_is_bonded": "O to 1 Si", "the_last_copy's_wavenumbers_cm-1": "130 199 225 233 282 494 1067 1132 1152 1430 1445 1452 2873 2948 2987", "structure_Å": "C 3.62 4.81 3.74; O 3.47 4.83 2.33; C 5.69 10.40 3.19; O 5.85 10.18 1.82; C 2.72 9.99 1.81; O 2.89 10.90 0.72; C 6.19 4.20 1.65; O 7.16 3.49 0.87; C 1.83 7.27 3.47; O 1.92 6.95 2.10; C 8.66 9.95 1.80; O 8.82 10.88 0.73; C 0.29 4.19 1.69; O 1.23 3.48 0.87; C 9.63 4.79 3.73; O 9.42 4.81 2.33; C 4.39 1.69 1.90; O 5.16 1.84 0.68; C -0.99 7.32 2.05; O -1.73 6.99 0.86; C -0.29 10.39 3.19; O -0.08 10.19 1.82; C 7.60 2.06 3.36; O 7.27 1.28 2.23; C 1.65 2.04 3.36; O 1.32 1.27 2.22; C 10.34 1.68 1.89; O 11.11 1.84 0.67; C 4.96 7.34 2.05; O 4.21 7.00 0.86; C 7.74 7.18 3.48; O 7.88 6.93 2.10"}}, {"copies": 17, "per_nm²": 12.5, "mean_of_all_copies_eV": {"rev-vdW-DF2": 0.57, "r²SCAN+rVV10": 0.6, "optB88-vdW": 0.43, "RPBE": 1.57}, "in_rev-vdW-DF2": {"copies_by_their_bonds": {"O to 1 Si": 9, "O to 1 Si and 1 Ti": 7, "O to 2 Si and 1 Ti": 1}, "bonds_to_the_slab_Å": {"O–Si": "1.67 to 2.15", "O–Ti": "2.07 to 2.34"}, "to_the_nearest_other_copy_Å": "2.52 to 2.68", "mean_bader_charge_e": -0.82, "work_function_eV": 2.8, "largest_move_of_a_slab_atom_Å": 1.59, "the_last_copy_is_bonded": "O to 1 Si and 1 Ti", "the_last_copy's_wavenumbers_cm-1": "261 313 375 384 454 593 1050 1150 1205 1410 1449 1454 2993 3092 3168", "structure_Å": "C 3.91 4.95 3.74; O 3.48 4.76 2.41; C 6.21 8.87 3.19; O 6.23 8.50 1.83; C 0.10 4.16 1.36; O 1.23 3.46 0.83; C 5.88 4.44 1.33; O 6.98 3.76 0.73; C 0.01 10.19 3.03; O 0.44 9.80 1.74; C 8.90 9.88 2.30; O 9.57 10.54 1.25; C 7.50 2.30 3.25; O 7.27 1.62 2.05; C -1.13 7.26 2.08; O -1.86 6.94 0.88; C 4.40 1.88 1.81; O 5.14 1.93 0.56; C 10.97 1.73 2.42; O 11.43 1.50 1.07; C 9.84 4.75 3.67; O 9.51 4.57 2.30; C 1.99 2.14 3.50; O 1.75 1.35 2.36; C 3.50 8.14 1.73; O 3.87 7.03 0.91; C 1.45 6.63 3.51; O 1.58 6.46 2.11; C 7.27 6.12 3.44; O 7.98 6.57 2.32; C 2.90 10.74 2.26; O 2.93 10.92 0.84; C 9.09 0.01 1.39; O 10.09 -0.71 0.70"}}, {"copies": 18, "per_nm²": 13.2, "mean_of_all_copies_eV": {"rev-vdW-DF2": 0.78, "r²SCAN+rVV10": 0.8, "optB88-vdW": 0.63, "RPBE": 1.78}, "in_rev-vdW-DF2": {"copies_by_their_bonds": {"O to 1 Si": 9, "O to 1 Ti": 3, "O to 1 Si and 1 Ti": 3, "O to 1 Si and 2 Ti": 3}, "bonds_to_the_slab_Å": {"O–Si": "1.66 to 1.92", "O–Ti": "1.87 to 2.50"}, "to_the_nearest_other_copy_Å": "2.30 to 2.70", "mean_bader_charge_e": -0.78, "work_function_eV": 2.57, "largest_move_of_a_slab_atom_Å": 1.75, "the_last_copy_is_bonded": "O to 1 Si", "the_last_copy's_wavenumbers_cm-1": "203 224 282 382 385 611 984 1143 1166 1416 1426 1467 2937 3011 3071", "structure_Å": "C 1.71 6.79 4.13; O 1.25 6.31 2.89; C 5.18 0.29 2.45; O 5.19 0.24 1.07; C -0.97 7.92 2.47; O -0.98 7.93 1.09; C 5.92 8.28 2.46; O 5.63 8.79 1.15; C -0.56 10.65 3.33; O -0.43 10.46 1.95; C 4.68 10.62 4.01; O 4.27 10.36 2.69; C 5.44 5.67 1.29; O 5.29 6.22 -0.03; C 3.23 4.45 2.86; O 2.88 4.85 1.53; C -0.69 5.01 1.36; O 0.32 4.08 0.97; C 8.79 1.16 1.79; O 9.31 0.03 1.07; C 2.33 1.98 1.51; O 1.45 2.17 0.37; C 5.88 2.92 3.39; O 5.80 2.79 1.99; C 8.32 9.69 1.35; O 8.15 10.06 -0.02; C -0.14 0.54 3.25; O 0.00 0.83 1.87; C 8.42 6.82 3.35; O 8.54 6.64 1.96; C 11.44 3.51 3.91; O 10.97 2.88 2.76; C 8.34 4.05 2.47; O 8.17 4.02 1.10; C 2.23 8.69 1.77; O 3.09 7.56 1.49"}}], "denser_layers": "The search stopped once further copies bound over 3.5 eV more weakly than a lone one on PET-MAD. ", "unevenness": "In rev-vdW-DF2 these counts lie above patches of a thinner and a denser layer: 6 (0.30 eV a cell). Either the copies gather into islands, or the denser layer rebuilds the face, or the cell or the search missed a lower arrangement.", "lower_structures": ["In rev-vdW-DF2, with 17 in the cell, a start in which one of the slab's atoms left its site ended 1.80 eV a cell lower, so that layer is at best metastable.", "In rev-vdW-DF2, with 18 in the cell, a start in which one of the slab's atoms left its site ended 7.12 eV a cell lower, so that layer is at best metastable."], "doubts": ["Some of these results are doubtful; see the notes after them."], "notes_on_the_results": {"doubts": ["With 4, 6, 8, 10, 11, 12, 16, 17, 18 in the cell, atoms of the slab move by up to 1.8 Å, which the listed structures don't show. So those energies include a lifting of atoms or a rebuilding of the face, which wasn't searched for itself. They can lie several eV a cell above the lowest, so no further copy's energy is listed between such a row and the next."]}, "run_times": ["a search for a fragment's layers with the learned potential PET-MAD (162 atoms): 7,401 s on 16 vCPUs (Intel Xeon).", "anneals by molecular dynamics, and relaxations with a learned potential, and not DFT, 10 runs (77 to 162 atoms): 104 to 155 s each on one shared H100.", "relaxations with a learned potential, and not DFT, 10 runs (77 to 162 atoms): 2 to 6 s each on one shared H100.", "rev-vdW-DF2 relaxation of a slab in our DFT code, 41 runs (72 to 162 atoms): 25 to 1,231 s each on 16 vCPUs (AMD EPYC, Intel Xeon).", "rev-vdW-DF2 single point on a slab in our DFT code, with a search for lower electronic states, 12 runs (72 to 162 atoms): 14 to 535 s each on 16 vCPUs (AMD EPYC).", "r²SCAN+rVV10 single point on a slab in our DFT code, with a search for lower electronic states, 11 runs (72 to 162 atoms): 85 to 254 s each on 16 vCPUs (AMD EPYC).", "optB88-vdW single point on a slab in our DFT code, with a search for lower electronic states, 11 runs (72 to 162 atoms): 27 to 80 s each on 16 vCPUs (AMD EPYC).", "RPBE single point on a slab in our DFT code, with a search for lower electronic states, 11 runs (72 to 162 atoms): 19 to 62 s each on 16 vCPUs (AMD EPYC).", "rev-vdW-DF2 force constants of an adsorbate by finite differences in our DFT code, 10 runs (77 to 162 atoms): 470 to 924 s each on 16 vCPUs (AMD EPYC, Intel Xeon)."]}